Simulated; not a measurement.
{"formula": "Sr8Cu2Au", "space_group": "C2/m", "property": "orbital make-up of the electronic states", "method": {"name": "r²SCAN, with Löwdin's projections of the states", "program": "our DFT code", "known_error": "In our tests on 61 crystals, our DFT code and VASP agreed within 0.05 eV on a centre and 1 point on a share nine times in ten, but another choice of orbitals often changes a share by 10 to 60% of itself, and typically moves a centre by 0.1 eV, or by 0.3 for an early metal's d and 0.7 for a metal's p."}, "notes": ["Our DFT code projects the states on free atoms' orbitals, made orthogonal by Löwdin's method, and our own script averages over energy, so counts and shares are approximate.", "A shell's centre is the mean energy of the middle 80% of its filled states, over all its element's atoms, and its marks are the means around their 10% and 90% points. Its count includes its share of the bonds, so a formally empty shell has one too.", "Energies are from the Fermi level, and states are counted down to −12 eV. A shell may have gaps between its marks, so its centre is a mean and needn't be a level. Weight in a distant band can pull a mark far out, and the centre too.", "Densities of states are of both spins, and are converged to about 5%, except beside narrow peaks and in dips. Those at the Fermi level are averaged over about 0.1 eV, so beside a steep edge they take in its tail.", "The rest of the states lies in shells that aren't named, such as most elements' outer s, or in no orbital, as between the atoms. Most metals' empty p shells aren't projected on, so their neighbours' counts and shares take in part of that weight.", "The empty d shell of Sr is projected on for the shares, and not for the counts.", "The d shell of Sr is wide enough to take in part of the neighbours' states, so its weight at the Fermi level can be too high.", "These states are calculated without spin–orbit coupling, which would split Au 5d."], "caution": "The crystal's structure or ground state is in some doubt; see the notes after the results.", "values": {"filled_shells": {"Cu 3d": {"electrons_per_atom": 9.9, "centre_eV": -3.08, "lower_mark_eV": -3.1, "upper_mark_eV": -3.0}, "Au 5d": {"electrons_per_atom": 9.9, "centre_eV": -5.0, "lower_mark_eV": -5.1, "upper_mark_eV": -4.9}}, "states_at_the_fermi_level_per_eV_per_atom": 0.74, "mean_states_per_eV_per_atom_in_ranges_from_the_fermi_level": {"−1.5 to 0 eV": 0.58, "−0.3 to 0 eV": 0.56, "0 to 0.3 eV": 1.15, "0 to 1.5 eV": 1.28}, "shares_at_the_fermi_level_percent": {"Sr 4d": 68, "Cu 3d": 1, "the rest": 31}, "states_at_the_fermi_level_per_eV_per_atom_of_its_element": {"Sr 4d": 0.69, "Cu 3d": 0.033, "Au 5d": 0.025}}, "structure": {"cell": {"a": 15.156, "b": 8.821, "c": 7.581, "beta": 108.51}, "sites": [["Sr", "4i", 0.1272, 0, 0.7516], ["Sr", "4i", 0.3765, 0, 0.2523], ["Sr", "8j", 0.1277, 0.2452, 0.2558], ["Cu", "4i", 0.2546, 0, 0.5055], ["Au", "2a", 0, 0, 0]], "relaxed_in": "r²SCAN", "starting_structure": "a calculated one from the Alexandria database"}, "ground_state": {"method": "r²SCAN", "program": "our DFT code", "energy_above_hull_meV_per_atom": 64, "magnetic_order": "none"}, "notes_on_the_results": {"notes": ["Within 1.5 eV of the Fermi level the density of states, per eV and atom and averaged over about 0.1 eV, is highest (1.44) at +0.30 eV. Within 1.5 eV of the Fermi level it is lowest (0.46) at the lower end of that range.", "The remaining notes are on the crystal's structure and ground state.", "The crystal's relaxation moved far from the starting structure."]}, "run_times": {"this_property": ["Our DFT code, r²SCAN single point with density of states, 2 runs (11 atoms, 5×5×5 k-mesh, 9×9×9 k-mesh for the density of states): 66 to 77 s each on 16 vCPUs (AMD EPYC).", "Of these, the runs added for the analysis of the shells (methods run: r²SCAN) used 21 vCPU-minutes.", "Of these, the runs added for the analysis of the Fermi level (methods run: r²SCAN) used 18 vCPU-minutes.", "A calculation may also rest on runs that weren't added for it."]}}